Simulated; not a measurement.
{"formula": "CaZnOSe", "space_group": "Pnma", "property": "refractive index and optical absorption", "method": {"name": "r²SCAN by independent particles, moved to HSE06's gap, without excitons, local fields, phonons or spin–orbit coupling", "program": "dft", "known_error": "In our tests on 54 crystals with direct gaps over 1.2 eV, it missed the refractive index measured below the gap by 3% on average, while Abbe numbers were about a quarter too high, and absorption near the edge was often only half the measured."}, "notes": ["The onsets share the error of HSE06's gap. In our tests on 150 semiconductors to which it gave 1 to 4 eV, HSE06 missed the measured gap by 0.3 eV on average, and was up to about 1 eV too narrow in ionic ones.", "The remaining notes are on the crystal's structure and ground state.", "The gap in r²SCAN is typically 20 to 30% too narrow, by our tests."], "structure": {"cell": {"a": 5.887, "b": 3.872, "c": 13.339}, "sites": [["Ca", "4c", 0.2426, 0.25, 0.0961], ["Zn", "4c", 0.1456, 0.25, 0.8081], ["O", "4c", 0.3106, 0.25, 0.6839], ["Se", "4c", 0.2397, 0.25, 0.4141]], "relaxed_in": "r²SCAN", "starting_structure": "a calculated one from the Open Quantum Materials Database"}, "values": {"refractive_index_at_long_wavelengths": 2.15, "electronic_permittivity": 4.64, "refractive_index_at_589_nm": 2.24, "refractive_index_at_589_nm_by_polarisation": {"along a": 2.19, "along b": 2.33, "along c": 2.2}, "birefringence_at_long_wavelengths": 0.119, "birefringence_at_589_nm": 0.145, "abbe_number": 18, "onset_of_direct_absorption_at_1_per_μm_eV": 3.3, "onset_above_band_gap_eV": 0.1, "onset_of_direct_absorption_at_10_per_μm_eV": 4.49, "direct_absorption_at_589_nm_per_μm": 0, "efficiency_of_an_ideal_solar_cell_0.5_μm_thick_by_direct_absorption_percent": 2.1}, "ground_state": {"method": "r²SCAN", "program": "dft", "energy_above_hull_meV_per_atom": 36, "magnetic_order": "none"}, "notes_on_the_results": {"notes": ["Every transition is moved up by 0.54 eV, which makes the least direct gap 3.20 eV, as in HSE06. That is also its band gap.", "The transition across r²SCAN's least direct gap, at Γ, is allowed: its Kane energy 2|p|²/m is 3.25 eV, as a mean over polarisations (0.00 along a, 9.8 along b and 0.00 along c).", "Some polarisation reaches 1 per μm at 3.21 eV, and at 3.66 eV all of them do, a spread of 0.44 eV. By axis, it is first reached at 3.66 eV along a, 3.21 eV along b and 3.62 eV along c.", "Up to 10 eV, the mean ε₂, smoothed by 0.1 eV, has peaks of 7.2 at 5.7 eV and 7.0 at 7.2 eV.", "Sunlight (AM1.5G) offers 1.1 mA/cm² above the band gap of 3.20 eV, of which a film 500 nm thick on a mirror, with no reflection at its front, absorbs 0.8. With only the radiative loss of a perfect absorber with that gap, a film's efficiency would be 2.1%."]}, "run_times": {"this_property": ["HSE06 single point with band energies (16 atoms, 30 k-points, bands at 3 k-points): 17 s on 16 vCPUs (AMD EPYC).", "r²SCAN single point with independent-particle optics (16 atoms, 64 k-points, 168 bands, k·p interpolation between the k-points): 2.5 min on 4 vCPUs (Intel Xeon).", "r²SCAN single point with independent-particle optics (16 atoms, 64 k-points, 1 k-point for the optics, 49 empty bands): 46 s on 4 vCPUs (Intel Xeon).", "Together these used 17 vCPU-minutes."]}}